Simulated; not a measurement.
{"formula": "ScAuGa", "space_group": "P-6m2", "property": "plasma frequency and Fermi velocity", "method": {"name": "r²SCAN", "program": "The DFT code and BoltzTraP2 26.3.1", "known_error": "In our tests on 28 metals, its plasma frequencies missed the measured ones by 13% in the median and were mostly too high, most of all in the magnets Fe and FeSn, at 1.7 and 2.6 times the measured."}, "notes": ["BoltzTraP2 interpolated the bands from 384 irreducible k-points. The sums over the Fermi surface are at 300 K, without spin–orbit coupling. The plasma frequency is Drude's, unscreened. All electrons are taken to have one mean free path λ, which isn't calculated. Correlations that make electrons heavier are left out."], "structure": {"cell": {"a": 4.393, "c": 6.575}, "sites": [["Sc", "1a", 0, 0, 0], ["Sc", "1b", 0, 0, 0.5], ["Au", "2h", "1/3", "2/3", 0.2355], ["Ga", "2i", "2/3", "1/3", 0.2867]], "relaxed_in": "r²SCAN", "starting_structure": "a calculated one, made by putting other elements into a structure from the Materials Project or the Crystallography Open Database and relaxing it with the learned potential PET-OMat"}, "values": {"plasma_frequency_eV": 3.84, "rms_fermi_velocity_1e5_m_per_s": 5.93, "resistivity_times_mean_free_path_1e-16_ohm_m2": 20.9, "lowest_plasma_frequency_eV": 3.56, "highest_plasma_frequency_eV": 4.35, "resistivity_times_mean_free_path_along_best_axis_1e-16_ohm_m2": 15.7, "resistivity_times_mean_free_path_along_worst_axis_1e-16_ohm_m2": 25.0}, "ground_state": {"method": "r²SCAN", "program": "dft", "energy_above_hull_meV_per_atom": 0, "magnetic_order": "none"}, "notes_on_the_results": {"notes": ["The plasma frequency is 3.56 eV in the ab plane and 4.35 along c, with a root mean square of 3.84. On their own k-mesh, these sums have 0.29 states per eV and atom at the Fermi level.", "The resistivity times λ is 25.0 × 10⁻¹⁶ Ω m² in the ab plane and 15.7 along c, with a harmonic mean of 20.9."]}, "run_times": {"this_property": ["r²SCAN single point with band energies, 4 runs (6 atoms, 486 k-points): from 14 s (bands at 64 k-points) to 29 s (bands at 320 k-points) on 4 vCPUs (AMD EPYC), summing to 90 s.", "r²SCAN single point with band energies (6 atoms, 486 k-points, bands at 384 k-points): 10 s on 16 vCPUs (AMD EPYC).", "BoltzTraP2, band interpolation and Boltzmann transport, 3 runs (6 atoms, 6 bands): from 8 s (64 irreducible k-points) to 9 s (384 irreducible k-points) on 4 vCPUs (AMD EPYC), summing to 25 s.", "Together these used 10 vCPU-minutes."]}}